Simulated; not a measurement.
{"material": "amorphous Be₀.₆Nd₀.₄O₁.₂ on InP", "family": "amorphous insulators on silicon, germanium and other cubic channels", "design": {"channel": "InP", "host": "Be", "guest": "Nd", "share": 0.4, "nitrogen": 0}, "what": "one periodic stack of amorphous Be₀.₆Nd₀.₄O₁.₂ and InP(001), with two interfaces", "formula": "Be45In48Nd30O102P40", "method": "A stack is periodic, with two abrupt interfaces on InP(001), and has no native oxide, interlayer, hydrogen or fixed charge. Both of the channel's faces end in In. The insulator has just enough extra anions to take the electrons of the faces' cut bonds. The insulator was melted and quenched between the faces by the learned potential PET-MAD, with every mass set to 25 u, under restraints that keep the channel whole, its back bonds free of anions, the anions apart and the film unpolarised. Then r²SCAN relaxed it for up to about eight steps at one k-point, with the channel's inner planes held, and lined up the two sides by the potentials at their atoms. The insulator's edges are medians over 6 cells of the glass alone, which PET-MAD quenched and r²SCAN relaxed. They are from PBE0 with 1/ε∞ of exact exchange, in one snapshot of PET-MAD's zero-point and 300 K vibrations. The channel's edges are HSE06's at r²SCAN's lattice, with the valence edge raised as spin–orbit coupling raises r²SCAN's. The code is our DFT code, but for the channel's lattice and spin–orbit shift and the glass's ε∞, which are VASP's.", "check_against_measurements": {"summary": "This method failed its check, against internal photoemission from one group on 12 channels and photoemission from seven groups on silicon. Between channels, a change in the insulator's conduction edge over the channel's valence edge was 0.68 eV off (root mean square), where 0.5 was allowed and predicting no change gives 0.70. A change of insulator was 0.69 eV off for electrons, against 0.64, and 0.87 for holes, against 0.92. Without silica, both were about twice as far off as predicting no change. Against internal photoemission, the conduction edges of insulators other than silica lay 0.5 eV too low on silicon, on average, and 0.5 eV too high on germanium. Barriers for holes were 0.7 eV too high on average, and Al₂O₃'s and HfO₂'s on silicon 0.9 to 2.3 eV too high. Nine of the alloy channels weren't compared, SiGe among them. The channel's gap, which the barrier for electrons subtracts, is unchecked, as are the density, the permittivity and the bonds.", "properties": {}}, "known_limit": "Where our DFT code holds a lanthanide's 4f shell in the core, it uses pslibrary's PAW files with an added f projector. That projector was set by agreement with VASP, so a repeat in VASP isn't wholly independent.", "caveats": ["The potential feels no long-range field, and it sets where the ions near the interface end up, and so the interface's dipole. Melting eight pairs again in r²SCAN moved their mean barriers by up to 0.7 eV, and the standard errors leave that out.", "A stack has a gap if r²SCAN gives it over 0.3 eV at its one k-point. The others are averaged in, and the mean is unsound if they are the majority.", "The learned potential treated Nd as La. DFT has Nd with its 4f shell in the core, so the edges leave out any 4f levels.", "By our own rule, a cell is partly crystallised if its cations' strongest Bragg peak is over half a perfect crystal's. Glassy ones have 0.15 to 0.4 of it, and some lie between.", "The hybrid's gaps of these glasses can miss those of real films by about 2 eV either way. Silica's is 9.9 eV against a measured 8.9 (Afanas'ev and Stesmans, 2000)."], "this_stack": {"electron_barrier_ev": 2.527, "hole_barrier_ev": 2.159, "r2scan_gap_at_one_k_point_ev": 1.837}, "mean_of_all_stacks": {"electron_barrier_ev": 2.689, "hole_barrier_ev": 1.997, "percent_with_a_gap": 100.0}, "partly_crystallised": false, "strongest_bragg_peak_of_the_cations": 0.123, "mean_atom_of_the_channel_faces": {"bonds_to_insulator_anions": 2.5, "bonds_to_insulator_cations": 0.312, "bonds_along_the_face": 0.0, "share_with_under_four_bonds": 0.0}, "largest_force_left_ev_angstrom": 0.08, "quench_ps": 13.8, "structure_from_learned_potential": {"lattice_angstrom": [[11.81, 0.0, 0.0], [0.0, 11.81, 0.0], [0.0, 0.0, 32.631]], "sites_fractional": [["In", 0.9417, 0.0108, 0.4599], ["In", 0.2662, 0.2588, 0.4529], ["In", 0.9829, 0.4761, 0.4388], ["In", 0.2793, 0.7694, 0.4544], ["In", 0.514, 0.9855, 0.4531], ["In", 0.7499, 0.2653, 0.4424], ["In", 0.4875, 0.4923, 0.4548], ["In", 0.7439, 0.736, 0.4678], ["P", 0.139, 0.3709, 0.4036], ["P", 0.3816, 0.1189, 0.412], ["P", 0.1209, 0.8802, 0.4137], ["P", 0.371, 0.6242, 0.4079], ["P", 0.613, 0.3834, 0.4042], ["P", 0.8689, 0.126, 0.4021], ["P", 0.6363, 0.8635, 0.4088], ["P", 0.8735, 0.6346, 0.4081], ["In", 0.0034, 0.25, 0.3603], ["In", 0.2468, 0.9964, 0.3643], ["In", 0.0059, 0.7542, 0.3633], ["In", 0.2525, 0.5052, 0.3598], ["In", 0.4978, 0.247, 0.3618], ["In", 0.7442, 0.9929, 0.3608], ["In", 0.502, 0.7492, 0.3632], ["In", 0.75, 0.5064, 0.3622], ["P", 0.125, 0.125, 0.3167], ["P", 0.375, 0.375, 0.3167], ["P", 0.125, 0.625, 0.3167], ["P", 0.375, 0.875, 0.3167], ["P", 0.625, 0.125, 0.3167], ["P", 0.875, 0.375, 0.3167], ["P", 0.625, 0.625, 0.3167], ["P", 0.875, 0.875, 0.3167], ["In", 0.0, 0.0, 0.2714], ["In", 0.25, 0.25, 0.2714], ["In", 0.0, 0.5, 0.2714], ["In", 0.25, 0.75, 0.2714], ["In", 0.5, 0.0, 0.2714], ["In", 0.75, 0.25, 0.2714], ["In", 0.5, 0.5, 0.2714], ["In", 0.75, 0.75, 0.2714], ["P", 0.125, 0.375, 0.2262], ["P", 0.375, 0.125, 0.2262], ["P", 0.125, 0.875, 0.2262], ["P", 0.375, 0.625, 0.2262], ["P", 0.625, 0.375, 0.2262], ["P", 0.875, 0.125, 0.2262], ["P", 0.625, 0.875, 0.2262], ["P", 0.875, 0.625, 0.2262], ["In", 0.0, 0.25, 0.181], ["In", 0.25, 0.0, 0.181], ["In", 0.0, 0.75, 0.181], ["In", 0.25, 0.5, 0.181], ["In", 0.5, 0.25, 0.181], ["In", 0.75, 0.0, 0.181], ["In", 0.5, 0.75, 0.181], ["In", 0.75, 0.5, 0.181], ["P", 0.125, 0.125, 0.1357], ["P", 0.375, 0.375, 0.1357], ["P", 0.125, 0.625, 0.1357], ["P", 0.375, 0.875, 0.1357], ["P", 0.625, 0.125, 0.1357], ["P", 0.875, 0.375, 0.1357], ["P", 0.625, 0.625, 0.1357], ["P", 0.875, 0.875, 0.1357], ["In", 0.0025, 0.0, 0.0892], ["In", 0.2474, 0.2518, 0.0895], ["In", 0.006, 0.497, 0.0913], ["In", 0.2553, 0.7452, 0.0896], ["In", 0.5012, 0.0016, 0.0909], ["In", 0.7577, 0.2396, 0.0911], ["In", 0.4962, 0.5056, 0.0903], ["In", 0.7538, 0.7482, 0.0918], ["P", 0.1402, 0.3922, 0.0423], ["P", 0.3764, 0.1258, 0.0437], ["P", 0.131, 0.8712, 0.0436], ["P", 0.3901, 0.6371, 0.0405], ["P", 0.6303, 0.3733, 0.0505], ["P", 0.8769, 0.121, 0.0404], ["P", 0.6335, 0.8777, 0.0481], ["P", 0.8848, 0.6266, 0.0476], ["In", 0.9909, 0.2801, 0.0061], ["In", 0.293, 0.9616, 0.0026], ["In", 0.0101, 0.7353, 0.9967], ["In", 0.2731, 0.5212, 0.9908], ["In", 0.4929, 0.2757, 0.0053], ["In", 0.7625, 0.9619, 0.9939], ["In", 0.5365, 0.7574, 0.9928], ["In", 0.7561, 0.4957, 0.0078], ["O", 0.3206, 0.1364, 0.7347], ["O", 0.1496, 0.2061, 0.7902], ["O", 0.9467, 0.0326, 0.885], ["O", 0.9002, 0.4878, 0.5672], ["Be", 0.5738, 0.8803, 0.5315], ["O", 0.1311, 0.3602, 0.5689], ["O", 0.9909, 0.1926, 0.6928], ["O", 0.0689, 0.4679, 0.6441], ["O", 0.648, 0.204, 0.4902], ["Nd", 0.836, 0.2108, 0.6389], ["O", 0.1296, 0.4183, 0.8297], ["O", 0.6277, 0.6254, 0.8974], ["Nd", 0.6541, 0.9685, 0.6525], ["Be", 0.2453, 0.0136, 0.7231], ["O", 0.4454, 0.9339, 0.8701], ["Nd", 0.3344, 0.0663, 0.5986], ["Be", 0.247, 0.1176, 0.7774], ["O", 0.6124, 0.6196, 0.4617], ["Be", 0.6742, 0.0704, 0.8221], ["Nd", 0.0374, 0.0489, 0.8208], ["Be", 0.2, 0.248, 0.5475], ["Nd", 0.8169, 0.6923, 0.5919], ["O", 0.4297, 0.463, 0.6182], ["Be", 0.6633, 0.2679, 0.8581], ["Be", 0.4562, 0.8184, 0.8375], ["Be", 0.2532, 0.2512, 0.6538], ["Be", 0.7289, 0.0638, 0.7452], ["Nd", 0.779, 0.7202, 0.9245], ["O", 0.4487, 0.5694, 0.93], ["Nd", 0.9079, 0.9754, 0.5599], ["Nd", 0.9822, 0.5706, 0.8418], ["Be", 0.1096, 0.9384, 0.654], ["Be", 0.2631, 0.9382, 0.8107], ["O", 0.2566, 0.3341, 0.6896], ["O", 0.1742, 0.8956, 0.8461], ["Nd", 0.2863, 0.5246, 0.8635], ["Nd", 0.7793, 0.8322, 0.8131], ["Be", 0.4284, 0.0563, 0.8466], ["Nd", 0.491, 0.9625, 0.7589], ["Be", 0.142, 0.7695, 0.8364], ["Nd", 0.2769, 0.5245, 0.6569], ["Be", 0.5045, 0.4396, 0.7029], ["O", 0.1571, 0.1772, 0.6372], ["O", 0.0324, 0.3941, 0.7352], ["Be", 0.907, 0.0969, 0.711], ["Be", 0.924, 0.9252, 0.6491], ["Be", 0.4215, 0.3052, 0.5288], ["O", 0.4047, 0.8614, 0.9686], ["Nd", 0.5332, 0.2711, 0.7842], ["O", 0.207, 0.7012, 0.509], ["O", 0.8447, 0.651, 0.5159], ["O", 0.1881, 0.9872, 0.7697], ["O", 0.759, 0.3358, 0.5439], ["O", 0.8376, 0.1386, 0.7466], ["O", 0.8222, 0.8846, 0.6167], ["O", 0.4659, 0.3229, 0.7173], ["Be", 0.3361, 0.9012, 0.6663], ["O", 0.1844, 0.5651, 0.5869], ["Be", 0.9429, 0.4952, 0.9397], ["Nd", 0.9538, 0.2973, 0.5299], ["Be", 0.1084, 0.6642, 0.9249], ["Nd", 0.1855, 0.7681, 0.5872], ["Nd", 0.5427, 0.3068, 0.6193], ["Be", 0.6164, 0.29, 0.9312], ["O", 0.0517, 0.1993, 0.9529], ["O", 0.5378, 0.3272, 0.5473], ["Nd", 0.9069, 0.2591, 0.9044], ["O", 0.8562, 0.5182, 0.791], ["Be", 0.2967, 0.1868, 0.8437], ["Be", 0.7383, 0.5361, 0.7728], ["O", 0.2328, 0.9124, 0.6361], ["O", 0.3782, 0.2022, 0.6514], ["O", 0.3352, 0.2402, 0.5546], ["O", 0.6899, 0.6545, 0.762], ["O", 0.6597, 0.1357, 0.6207], ["O", 0.3815, 0.3678, 0.4868], ["Nd", 0.6055, 0.6597, 0.6876], ["Be", 0.4436, 0.4307, 0.9347], ["Be", 0.1586, 0.0123, 0.5328], ["Be", 0.5877, 0.7296, 0.7733], ["O", 0.0578, 0.9732, 0.5075], ["Nd", 0.2231, 0.3781, 0.7646], ["O", 0.9736, 0.2468, 0.8377], ["Be", 0.7031, 0.0901, 0.5035], ["O", 0.7095, 0.252, 0.9011], ["Be", 0.819, 0.0213, 0.8942], ["Be", 0.3676, 0.2414, 0.7015], ["O", 0.37, 0.3765, 0.9751], ["Be", 0.0966, 0.1309, 0.6761], ["Nd", 0.2653, 0.2197, 0.9312], ["O", 0.5811, 0.4106, 0.9422], ["Nd", 0.0151, 0.7481, 0.4937], ["O", 0.3741, 0.3738, 0.8976], ["O", 0.0278, 0.5274, 0.5003], ["O", 0.835, 0.0955, 0.5074], ["O", 0.9455, 0.9069, 0.7831], ["Nd", 0.0301, 0.9891, 0.9471], ["Be", 0.5004, 0.6442, 0.8938], ["O", 0.319, 0.9037, 0.7126], ["O", 0.5503, 0.1919, 0.9541], ["Be", 0.0731, 0.1236, 0.6016], ["O", 0.4028, 0.1605, 0.8796], ["O", 0.1276, 0.7193, 0.7935], ["Be", 0.4683, 0.8247, 0.6128], ["O", 0.6534, 0.612, 0.9755], ["O", 0.1967, 0.5655, 0.9373], ["O", 0.5739, 0.798, 0.8124], ["Nd", 0.8618, 0.3134, 0.7833], ["O", 0.7607, 0.3739, 0.6222], ["Nd", 0.5032, 0.6055, 0.5791], ["O", 0.4017, 0.8723, 0.4837], ["O", 0.555, 0.3311, 0.8501], ["Be", 0.3738, 0.8921, 0.5296], ["O", 0.4156, 0.7096, 0.867], ["O", 0.314, 0.0682, 0.8185], ["O", 0.1576, 0.2749, 0.5007], ["O", 0.3574, 0.2915, 0.8197], ["O", 0.1311, 0.0186, 0.6952], ["Nd", 0.2229, 0.4966, 0.5213], ["O", 0.2302, 0.02, 0.9453], ["Be", 0.9155, 0.5469, 0.5263], ["O", 0.4405, 0.5537, 0.7039], ["O", 0.684, 0.5389, 0.5934], ["O", 0.3729, 0.723, 0.6133], ["O", 0.8605, 0.8667, 0.4822], ["O", 0.1693, 0.6339, 0.7067], ["O", 0.0173, 0.8355, 0.6671], ["O", 0.4705, 0.8894, 0.5624], ["O", 0.9345, 0.4507, 0.8959], ["Nd", 0.2924, 0.8358, 0.9069], ["O", 0.1195, 0.7904, 0.9462], ["O", 0.6857, 0.418, 0.7565], ["O", 0.444, 0.5954, 0.5106], ["O", 0.8605, 0.0118, 0.6801], ["Be", 0.5465, 0.6711, 0.4972], ["O", 0.4484, 0.9302, 0.6436], ["O", 0.6465, 0.861, 0.9512], ["O", 0.7985, 0.5949, 0.6598], ["O", 0.8652, 0.726, 0.8621], ["O", 0.6166, 0.7598, 0.522], ["O", 0.8938, 0.8548, 0.9735], ["Nd", 0.5776, 0.0235, 0.9152], ["O", 0.7932, 0.0514, 0.9394], ["O", 0.995, 0.7832, 0.5628], ["Nd", 0.9834, 0.5528, 0.6939], ["Be", 0.7765, 0.4307, 0.577], ["O", 0.1543, 0.1179, 0.5613], ["O", 0.6185, 0.9881, 0.5079], ["O", 0.8859, 0.3527, 0.4653], ["O", 0.0291, 0.0011, 0.6209], ["O", 0.7184, 0.2092, 0.8202], ["Be", 0.6493, 0.2921, 0.5268], ["O", 0.2585, 0.933, 0.5448], ["O", 0.8426, 0.3581, 0.7013], ["Be", 0.1083, 0.2832, 0.8353], ["O", 0.8901, 0.4093, 0.9735], ["Be", 0.7278, 0.4918, 0.6394], ["O", 0.1383, 0.683, 0.8741], ["Be", 0.1016, 0.4591, 0.5984], ["Be", 0.5891, 0.5462, 0.937], ["Nd", 0.3205, 0.689, 0.756], ["O", 0.6288, 0.4477, 0.6791], ["Be", 0.9686, 0.3152, 0.7072], ["O", 0.5362, 0.0847, 0.8186], ["Be", 0.4325, 0.2971, 0.8637], ["O", 0.6273, 0.0604, 0.7149], ["O", 0.5194, 0.7718, 0.7356], ["Nd", 0.0734, 0.8428, 0.7373], ["O", 0.1811, 0.2125, 0.8687], ["O", 0.9733, 0.6228, 0.9443], ["Be", 0.7218, 0.4032, 0.7109], ["O", 0.7242, 0.9968, 0.863], ["O", 0.3602, 0.8486, 0.8015], ["O", 0.3251, 0.5329, 0.7931], ["O", 0.9506, 0.1718, 0.5857], ["O", 0.7027, 0.9929, 0.783], ["O", 0.5935, 0.7646, 0.6247]]}, "structure_after_r2scan": {"lattice_angstrom": [[11.81, 0.0, 0.0], [0.0, 11.81, 0.0], [0.0, 0.0, 32.631]], "sites_fractional": [["In", 0.9366, 0.0035, 0.4613], ["In", 0.2559, 0.2581, 0.455], ["In", 0.9796, 0.4725, 0.441], ["In", 0.2725, 0.7676, 0.4572], ["In", 0.51, 0.9842, 0.4556], ["In", 0.747, 0.2613, 0.4442], ["In", 0.4789, 0.49, 0.4586], ["In", 0.7388, 0.7308, 0.4711], ["P", 0.1357, 0.3714, 0.4041], ["P", 0.3771, 0.1187, 0.4141], ["P", 0.1152, 0.8785, 0.4154], ["P", 0.3677, 0.6238, 0.4098], ["P", 0.6087, 0.3825, 0.4068], ["P", 0.8667, 0.1226, 0.4034], ["P", 0.6337, 0.8626, 0.4107], ["P", 0.8699, 0.6322, 0.4101], ["In", 0.001, 0.2477, 0.3613], ["In", 0.2445, 0.9943, 0.3657], ["In", 0.0033, 0.7513, 0.3644], ["In", 0.2518, 0.5048, 0.3606], ["In", 0.4957, 0.2453, 0.3632], ["In", 0.7418, 0.9905, 0.3616], ["In", 0.5006, 0.7481, 0.3646], ["In", 0.7469, 0.5038, 0.3637], ["P", 0.125, 0.125, 0.3167], ["P", 0.375, 0.375, 0.3167], ["P", 0.125, 0.625, 0.3167], ["P", 0.375, 0.875, 0.3167], ["P", 0.625, 0.125, 0.3167], ["P", 0.875, 0.375, 0.3167], ["P", 0.625, 0.625, 0.3167], ["P", 0.875, 0.875, 0.3167], ["In", 0.0, 0.0, 0.2714], ["In", 0.25, 0.25, 0.2714], ["In", 0.0, 0.5, 0.2714], ["In", 0.25, 0.75, 0.2714], ["In", 0.5, 0.0, 0.2714], ["In", 0.75, 0.25, 0.2714], ["In", 0.5, 0.5, 0.2714], ["In", 0.75, 0.75, 0.2714], ["P", 0.125, 0.375, 0.2262], ["P", 0.375, 0.125, 0.2262], ["P", 0.125, 0.875, 0.2262], ["P", 0.375, 0.625, 0.2262], ["P", 0.625, 0.375, 0.2262], ["P", 0.875, 0.125, 0.2262], ["P", 0.625, 0.875, 0.2262], ["P", 0.875, 0.625, 0.2262], ["In", 0.0, 0.25, 0.181], ["In", 0.25, 0.0, 0.181], ["In", 0.0, 0.75, 0.181], ["In", 0.25, 0.5, 0.181], ["In", 0.5, 0.25, 0.181], ["In", 0.75, 0.0, 0.181], ["In", 0.5, 0.75, 0.181], ["In", 0.75, 0.5, 0.181], ["P", 0.125, 0.125, 0.1357], ["P", 0.375, 0.375, 0.1357], ["P", 0.125, 0.625, 0.1357], ["P", 0.375, 0.875, 0.1357], ["P", 0.625, 0.125, 0.1357], ["P", 0.875, 0.375, 0.1357], ["P", 0.625, 0.625, 0.1357], ["P", 0.875, 0.875, 0.1357], ["In", 0.001, 0.0015, 0.0883], ["In", 0.2443, 0.2543, 0.0879], ["In", 0.0066, 0.4964, 0.0901], ["In", 0.2531, 0.747, 0.0888], ["In", 0.4985, 0.0037, 0.0902], ["In", 0.7555, 0.2408, 0.0903], ["In", 0.4972, 0.5039, 0.0893], ["In", 0.7517, 0.7499, 0.0911], ["P", 0.1396, 0.3953, 0.0399], ["P", 0.3736, 0.1259, 0.0423], ["P", 0.1268, 0.8702, 0.0421], ["P", 0.3881, 0.6372, 0.0395], ["P", 0.6252, 0.3688, 0.0478], ["P", 0.8737, 0.1217, 0.0393], ["P", 0.6279, 0.8778, 0.0469], ["P", 0.8825, 0.6278, 0.0472], ["In", 0.9874, 0.2823, 0.0042], ["In", 0.2832, 0.9671, 0.9996], ["In", 0.0002, 0.7414, 0.9944], ["In", 0.2825, 0.5318, 0.9832], ["In", 0.4867, 0.2743, 0.9999], ["In", 0.7549, 0.9647, 0.9929], ["In", 0.5265, 0.7592, 0.9916], ["In", 0.7557, 0.4942, 0.0078], ["O", 0.3043, 0.1295, 0.734], ["O", 0.1339, 0.2094, 0.7882], ["O", 0.9247, 0.0455, 0.8831], ["O", 0.8971, 0.477, 0.57], ["Be", 0.5697, 0.8749, 0.5345], ["O", 0.1147, 0.3562, 0.5699], ["O", 0.9643, 0.1849, 0.6914], ["O", 0.0519, 0.4602, 0.6452], ["O", 0.6428, 0.1959, 0.4905], ["Nd", 0.8103, 0.2104, 0.6386], ["O", 0.1101, 0.4256, 0.8269], ["O", 0.6055, 0.6226, 0.8994], ["Nd", 0.6305, 0.9651, 0.6486], ["Be", 0.2262, 0.0071, 0.7234], ["O", 0.4249, 0.9385, 0.8697], ["Nd", 0.3044, 0.0653, 0.603], ["Be", 0.2299, 0.119, 0.776], ["O", 0.6062, 0.6165, 0.4644], ["Be", 0.6476, 0.075, 0.8197], ["Nd", 0.0287, 0.0574, 0.8217], ["Be", 0.1837, 0.2424, 0.5484], ["Nd", 0.8155, 0.6904, 0.5955], ["O", 0.4102, 0.4627, 0.6138], ["Be", 0.6502, 0.2731, 0.8561], ["Be", 0.4353, 0.8175, 0.8382], ["Be", 0.2342, 0.2499, 0.6553], ["Be", 0.6945, 0.0579, 0.7413], ["Nd", 0.7643, 0.715, 0.9241], ["O", 0.4321, 0.5685, 0.9361], ["Nd", 0.9024, 0.9717, 0.5609], ["Nd", 0.9621, 0.574, 0.8389], ["Be", 0.0838, 0.9288, 0.6552], ["Be", 0.242, 0.9379, 0.8109], ["O", 0.2403, 0.3345, 0.6904], ["O", 0.1514, 0.8996, 0.847], ["Nd", 0.2618, 0.5294, 0.8594], ["Nd", 0.756, 0.8454, 0.8153], ["Be", 0.4062, 0.061, 0.8461], ["Nd", 0.4693, 0.9552, 0.7597], ["Be", 0.1191, 0.7738, 0.8349], ["Nd", 0.2563, 0.5194, 0.655], ["Be", 0.4841, 0.4386, 0.7021], ["O", 0.1404, 0.1717, 0.6387], ["O", 0.0136, 0.383, 0.7351], ["Be", 0.8707, 0.0976, 0.7084], ["Be", 0.8973, 0.9253, 0.649], ["Be", 0.4068, 0.2973, 0.5312], ["O", 0.3969, 0.8691, 0.9647], ["Nd", 0.5148, 0.2734, 0.7848], ["O", 0.1994, 0.6982, 0.5113], ["O", 0.8399, 0.6466, 0.5203], ["O", 0.1675, 0.9853, 0.7699], ["O", 0.7471, 0.3429, 0.5403], ["O", 0.7921, 0.1463, 0.7398], ["O", 0.8012, 0.8833, 0.6134], ["O", 0.4496, 0.3211, 0.7181], ["Be", 0.3122, 0.8943, 0.6661], ["O", 0.1612, 0.5639, 0.5882], ["Be", 0.9346, 0.4992, 0.9378], ["Nd", 0.9421, 0.2943, 0.532], ["Be", 0.091, 0.6705, 0.9217], ["Nd", 0.1823, 0.7636, 0.5847], ["Nd", 0.5231, 0.3047, 0.6189], ["Be", 0.6085, 0.2881, 0.9274], ["O", 0.0391, 0.2006, 0.9499], ["O", 0.5261, 0.3107, 0.5482], ["Nd", 0.9009, 0.2666, 0.9009], ["O", 0.8463, 0.516, 0.7869], ["Be", 0.2745, 0.1924, 0.8415], ["Be", 0.7254, 0.5381, 0.7721], ["O", 0.2061, 0.9015, 0.6366], ["O", 0.3607, 0.2037, 0.6514], ["O", 0.3184, 0.2304, 0.556], ["O", 0.6747, 0.6575, 0.7637], ["O", 0.6384, 0.1376, 0.6207], ["O", 0.3663, 0.3681, 0.4908], ["Nd", 0.5871, 0.6556, 0.6911], ["Be", 0.4279, 0.4257, 0.932], ["Be", 0.1491, 0.0072, 0.5341], ["Be", 0.5686, 0.7274, 0.776], ["O", 0.0513, 0.9589, 0.5093], ["Nd", 0.2051, 0.3829, 0.7629], ["O", 0.9531, 0.2527, 0.8329], ["Be", 0.6994, 0.0842, 0.5054], ["O", 0.7079, 0.2655, 0.8978], ["Be", 0.7959, 0.032, 0.8926], ["Be", 0.3525, 0.2387, 0.7019], ["O", 0.3538, 0.3669, 0.9712], ["Be", 0.072, 0.1219, 0.6759], ["Nd", 0.245, 0.2227, 0.9279], ["O", 0.5632, 0.4052, 0.9407], ["Nd", 0.0054, 0.7428, 0.4985], ["O", 0.3528, 0.3844, 0.8942], ["O", 0.0214, 0.5254, 0.5025], ["O", 0.8319, 0.0922, 0.509], ["O", 0.92, 0.9267, 0.7854], ["Nd", 0.0147, 0.9911, 0.9418], ["Be", 0.4786, 0.6433, 0.8975], ["O", 0.2989, 0.8963, 0.7129], ["O", 0.5454, 0.186, 0.9492], ["Be", 0.051, 0.1225, 0.6031], ["O", 0.3776, 0.1676, 0.8779], ["O", 0.1003, 0.7277, 0.7912], ["Be", 0.4491, 0.8221, 0.6147], ["O", 0.6504, 0.6048, 0.9752], ["O", 0.1854, 0.5785, 0.9345], ["O", 0.5548, 0.8009, 0.8141], ["Nd", 0.8375, 0.3113, 0.7793], ["O", 0.7304, 0.3711, 0.6201], ["Nd", 0.4954, 0.6092, 0.5822], ["O", 0.3933, 0.8744, 0.4854], ["O", 0.5372, 0.3308, 0.851], ["Be", 0.369, 0.8943, 0.5316], ["O", 0.3946, 0.7099, 0.8704], ["O", 0.2895, 0.0695, 0.8184], ["O", 0.143, 0.2707, 0.502], ["O", 0.3382, 0.2953, 0.8169], ["O", 0.1109, 0.0122, 0.696], ["Nd", 0.2096, 0.4901, 0.5254], ["O", 0.2148, 0.0242, 0.943], ["Be", 0.9099, 0.5414, 0.5296], ["O", 0.4186, 0.5523, 0.7017], ["O", 0.6785, 0.5463, 0.5924], ["O", 0.3564, 0.7184, 0.6142], ["O", 0.8537, 0.862, 0.4855], ["O", 0.1545, 0.6188, 0.7073], ["O", 0.9853, 0.8363, 0.6703], ["O", 0.4645, 0.88, 0.5642], ["O", 0.9281, 0.4571, 0.8937], ["Nd", 0.2733, 0.84, 0.9053], ["O", 0.1027, 0.7993, 0.9419], ["O", 0.6693, 0.4205, 0.7558], ["O", 0.44, 0.5931, 0.5146], ["O", 0.8261, 0.0122, 0.6771], ["Be", 0.5435, 0.666, 0.5008], ["O", 0.4213, 0.9315, 0.6422], ["O", 0.6361, 0.8529, 0.9496], ["O", 0.7869, 0.591, 0.6608], ["O", 0.8424, 0.726, 0.8609], ["O", 0.6137, 0.755, 0.525], ["O", 0.8836, 0.8594, 0.9704], ["Nd", 0.5595, 0.0099, 0.9163], ["O", 0.768, 0.0515, 0.9379], ["O", 0.9885, 0.78, 0.5666], ["Nd", 0.9691, 0.5439, 0.6963], ["Be", 0.7619, 0.4303, 0.5762], ["O", 0.1319, 0.1122, 0.5627], ["O", 0.6142, 0.9829, 0.5108], ["O", 0.8867, 0.3445, 0.4659], ["O", 0.0065, 0.001, 0.6232], ["O", 0.6949, 0.2112, 0.8171], ["Be", 0.6391, 0.2861, 0.5268], ["O", 0.253, 0.9343, 0.547], ["O", 0.8245, 0.3579, 0.6993], ["Be", 0.0871, 0.2905, 0.8313], ["O", 0.8862, 0.4103, 0.971], ["Be", 0.7125, 0.493, 0.6383], ["O", 0.1178, 0.6828, 0.8708], ["Be", 0.0745, 0.4564, 0.5987], ["Be", 0.577, 0.5424, 0.9389], ["Nd", 0.2981, 0.6918, 0.7521], ["O", 0.6087, 0.4503, 0.6789], ["Be", 0.9493, 0.3099, 0.7051], ["O", 0.5094, 0.0889, 0.8155], ["Be", 0.4122, 0.3023, 0.8621], ["O", 0.5949, 0.0341, 0.7114], ["O", 0.4939, 0.7621, 0.739], ["Nd", 0.0413, 0.8536, 0.74], ["O", 0.1568, 0.2194, 0.8662], ["O", 0.9588, 0.6282, 0.9429], ["Be", 0.7036, 0.4047, 0.7097], ["O", 0.6993, 0.0017, 0.8619], ["O", 0.3363, 0.8441, 0.8029], ["O", 0.3032, 0.5392, 0.7912], ["O", 0.9297, 0.1705, 0.5875], ["O", 0.6739, 0.9954, 0.7813], ["O", 0.5711, 0.7627, 0.6308]]}, "definitions": "The barrier for holes is the channel's valence edge less the insulator's, and that for electrons is the insulator's conduction edge less the channel's. By our own rule, the glass's valence edge passes over one filled level for every 20 anions, which in oxides usually puts it 0.2 to 0.7 eV under the highest, and with nitrogen can put it further. Its conduction edge passes over up to as many empty levels that are spread over fewer than ten atoms.", "run_times": ["r²SCAN and HSE06 on the channel's crystal in our DFT code (8 atoms): 28 s on 16 vCPUs (AMD EPYC).", "melt, quench and vibrations of the glass with PET-MAD, 6 runs (121 atoms): 1,303 to 3,117 s each on 4 vCPUs (AMD EPYC, Intel Xeon).", "r²SCAN relaxation of the glass in our DFT code, 6 runs (121 atoms): 171 to 820 s each on 16 vCPUs (AMD EPYC, Intel Xeon).", "levels of the glass in our DFT code, once with HSE06 and twice with dielectric-dependent PBE0, 6 runs (121 atoms): 179 to 429 s each on 16 vCPUs (AMD EPYC, Intel Xeon).", "melt and quench of the insulator on the channel with PET-MAD, 10 runs (265 atoms): 615 to 1,478 s each on 16 vCPUs (AMD EPYC, Intel Xeon).", "r²SCAN relaxation of the stack in our DFT code, 10 runs (265 atoms): 274 to 364 s each on 16 vCPUs (AMD EPYC, Intel Xeon)."]}